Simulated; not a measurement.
{"formula": "ThCo5", "space_group": "P6/mmm", "property": "relaxed structure and formation energy", "method": {"name": "r²SCAN", "program": "our DFT code", "known_error": "On magnetic metals in our tests, it missed measured formation enthalpies by 0.08 eV per atom and volumes by 2% on average. Its competing phases and elements may have used one too. Put on one zero, their energies agreed within 0.13 meV per atom in nine of ten, but about one magnetic run in fifty ended in another state."}, "notes": ["A learned potential took the relaxation's first steps, and DFT finished it. No distortion of lower symmetry was looked for, except any that an order of spins or orbitals brings, so the crystal may be unstable against one.", "The values with spin–orbit coupling rest on a further run, with no atom moved and the spins started along c. All the others leave it out. In our tests on ThN and ThTe, the coupling raised the formation energy by 0.01 eV per atom in our DFT code, but by 0.06 and 0.03 in VASP.", "The hull is built from a list of measured and predicted phases of these elements, in the same method. Most of those were relaxed by a learned potential and then loosely by DFT, which in a few left the potential's cell as it was.", "In our tests the cohesive energies of 22 transition metals missed by 0.4 eV per atom on average, and a compound carries its elements' errors in proportion.", "In our tests the cohesive energies of Th to Cm missed by up to 1 eV per atom.", "The states at the Fermi level are averaged over about 0.1 eV.", "A label such as Co1 counts that element's sites, in the structure's order.", "The formation energy is relative to fcc Th and ferromagnetic fcc Co (lower in r²SCAN than its usual form).", "A real form can lie above another if it is made at high pressure or temperature. DFT can also misrank two forms, as r²SCAN puts rutile above anatase, and hcp Co above bcc.", "r²SCAN puts the magnetic metals Cr, Fe and Co too low in energy beside many of their compounds, so one that has been made can seem unstable, most of all where that element is among its competing phases. In our tests, the formation energies of CoSb, Co₂P, Zr₂Co, HfCo₂, FeGe, FeSi and Cr₃Si lay about 0.1 to 0.2 eV per atom above measured ones, but those of Pt's alloys with Cr or Fe (CrPt₃, FePt, FePt₃ and Fe₃Pt) lay about as far below.", "Thorium has no stable isotope, so this crystal is radioactive.", "r²SCAN can give a metal moments that are too large, or that the real one lacks, and can choose the wrong order."], "values": {"formation_energy_eV_per_atom": -0.035, "energy_above_hull_meV_per_atom": 39, "cohesive_energy_eV_per_atom": 4.96, "band_gap_eV": 0.0, "states_at_fermi_level_per_eV_per_atom": 0.92, "unenhanced_sommerfeld_coefficient_mJ_per_K2_per_mol_of_atoms": 2.16, "density_g_per_cm3": 10.31, "volume_Å3_per_atom": 14.13, "magnetic_order": "ferromagnetic", "kind_of_order_is_decided_in_this_method": true, "net_moment_μB_per_formula_unit": 6.98, "formation_energy_with_spin_orbit_eV_per_atom": -0.051, "band_gap_with_spin_orbit_eV": 0.0, "states_at_fermi_level_with_spin_orbit_per_eV_per_atom": 0.97, "dimensions_of_bonding": 3, "is_polar": false, "nearest_neighbours_Å": {"Co–Co": 2.46, "Th–Co": 2.86}, "neighbours": {"Th": "18 Co (6 at 2.86 and 12 at 3.18 Å) and 2 Th at 3.99 Å", "Co1": "9 Co (6 at 2.46 and 3 at 2.86 Å) and 3 Th at 2.86 Å", "Co2": "8 Co (4 at 2.46 and 4 at 2.48 Å) and 4 Th at 3.18 Å [icosahedron]"}, "lowest_mixture_of_other_formulas": [{"formula": "Th2Co17", "space_group": "R-3m", "share_of_atoms": 0.844, "formation_energy_eV_per_atom": -0.056, "structure_is_from": "the Materials Project"}, {"formula": "ThCo", "space_group": "Cmcm", "share_of_atoms": 0.156, "formation_energy_eV_per_atom": -0.168, "structure_is_from": "the Materials Project"}], "energy_above_that_mixture_meV_per_atom": 39}, "measured": ["Measured at an unlisted temperature: a = 4.999 Å and c = 4.002 Å (Physica Status Solidi, Sectio A: Applied Research 24, 393, 1974; COD 1524305). The relaxed volume is 2.1% smaller.", "The measured enthalpy of formation is −0.176 ± 0.024 eV per atom, by direct synthesis calorimetry, taken here to be of the form with space group P6/mmm (Wang et al., Journal of Alloys and Compounds, 2000).", "The measured magnetic order is ferromagnetic, by polarised neutrons (Givord et al., Journal of Applied Physics, 1979).", "A measured enthalpy of formation is usually for about 298 K, and from the elements in their standard states. It includes zero-point motion and the heat that the compound and its elements take up from 0 K, which a calculated formation energy leaves out.", "A real order can be non-collinear, or repeat over a longer distance than any of the few arrangements that are calculated.", "Measured: formation enthalpy -102 kJ/mol (give or take 0.024, by direct synthesis calorimetry).", "Measured: saturation moment per atom 0.783 μB (0 K).", "Measured: volume 14.43 Å³/atom (diffraction)."], "structure": {"cell": {"a": 4.953, "c": 3.992}, "sites": [["Th", "1a", 0, 0, 0], ["Co", "2c", "1/3", "2/3", 0], ["Co", "3g", 0.5, 0, 0.5]], "relaxed_in": "r²SCAN", "before_relaxation": {"source": "a measured one from the Crystallography Open Database", "space_group": "P6/mmm", "cell": {"a": 4.999, "c": 4.002}, "sites": [["Th", "1a", 0, 0, 0], ["Co", "2c", "1/3", "2/3", 0], ["Co", "3g", 0.5, 0, 0.5]]}}, "notes_on_the_results": {"notes": ["Another structure of this formula, one built by analogy with a form of LaCo₅, in space group Imma, lies 20 meV per atom below the crystal. That structure has a formation energy of −0.055 eV per atom and 14.3 Å³ per atom, and is listed with 12 atoms in its primitive cell. On its own mesh of k-points, that structure's gap is zero in r²SCAN.", "The relaxed crystal is itself among the listed phases, one from the Materials Project, and the Materials Project or the COD lists a sample in its space group."]}, "run_times": {"relaxation_and_ground_state": ["Our DFT code, r²SCAN single point, 10 runs: from 5 s (6 atoms, 640 k-points, spin-polarised, light settings) to 43 s (12 atoms, 504 k-points, spin-polarised) on 4 vCPUs, summing to 3.1 min.", "Our DFT code, r²SCAN single point, 2 runs (12 atoms, 320 k-points, spin-polarised, light settings): 11 to 14 s each on 16 vCPUs (AMD EPYC).", "Our DFT code, r²SCAN relaxation (6 atoms, 640 k-points, spin-polarised, 5 steps): 22 s on 4 vCPUs (Intel Xeon 6975P-C).", "Our DFT code, r²SCAN relaxation, 2 runs (12 atoms, spin-polarised): 13 s (320 k-points, 7 steps) and 35 s (252 k-points, 11 steps) on 16 vCPUs (AMD EPYC).", "Our DFT code, r²SCAN single point, with its SCF unconverged (6 atoms, 640 k-points, spin-polarised, light settings): 6.2 min on 4 vCPUs (Intel Xeon Platinum 8259CL).", "Our DFT code, r²SCAN single point (6 atoms, 640 k-points, spin-polarised, light settings): 39 s on one H100 GPU.", "Our DFT code, r²SCAN single point (6 atoms, 640 k-points, spin-polarised, light settings): 8.2 min on 4 vCPUs (AMD EPYC 7R13).", "Our DFT code, r²SCAN relaxation, with its SCF unconverged (12 atoms, 320 k-points, spin-polarised): 49 s on 16 vCPUs (AMD EPYC).", "Our DFT code, r²SCAN relaxation (12 atoms, 320 k-points, spin-polarised, 9 steps): 8.9 min on 16 vCPUs (AMD EPYC).", "Our DFT code, r²SCAN single point with band energies (6 atoms, 1,300 k-points, bands at 213 k-points, spin-polarised): 23 s on 4 vCPUs (AMD EPYC 9R45).", "Our DFT code, r²SCAN single point with density of states (6 atoms, 288 k-points, 2,304-point k-mesh for the density of states, spin-polarised): 14 s on 4 vCPUs (Intel Xeon 6975P-C).", "Our DFT code, r²SCAN+SOC single point with density of states (6 atoms, 288 k-points, 2,304-point k-mesh for the density of states): 6.0 min on 4 vCPUs (AMD EPYC 7R13).", "Together these used 4.5 vCPU-hours and 39 s of an H100."]}}